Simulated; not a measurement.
{"formula": "Ce2Ru2Pb", "space_group": "Cmmm", "property": "Mössbauer parameters", "of": {"nucleus": "99Ru"}, "method": {"name": "r²SCAN", "program": "dft", "known_error": "In our tests its isomer shifts missed 11 measured ones by 0.06 mm/s on average, of a range of 1.9."}, "notes": ["The parameters are for atoms at rest. Velocities are for the γ ray of 89.4 keV. The coupling is eQVzz, for the excited level's tabulated quadrupole moment Q of +231 mb (Stone, IAEA, INDC(NDS)-0833, 2021).", "The isomer shift is against Ru metal, from the density at the nucleus by a straight line that is fitted to the measured shifts of 11 sites. Four of those are complex ions, which we calculated in salts of our own choice. We haven't compared this nucleus's calculated couplings with measured ones.", "Spin–orbit coupling is left out, which can move the gradients at and beside Ce and Pb. In our tests it moved some heavy elements' by next to nothing, and Bi's in Bi₂Se₃ by over half.", "The remaining notes are on the crystal's structure and ground state.", "r²SCAN leaves the 4f electron of trivalent Ce at the Fermi level, which can make an insulator a metal. A partly filled 4f shell has several states in r²SCAN, and a calculation can end in one that is up to 0.1 eV per atom above the lowest."], "values": {"sites": {"Ru": {"isomer_shift_mm_per_s": -0.09, "quadrupole_coupling_mm_per_s": -1.24, "Vzz_1e21_V_per_m2": -16.1, "asymmetry": 0.32, "Vzz_axis": "along b (towards a neighbouring Pb)"}}}, "structure": {"cell": {"a": 3.811, "b": 15.778, "c": 3.737}, "sites": [["Ce", "4i", 0, 0.1488, 0], ["Ru", "4j", 0, 0.3227, 0.5], ["Pb", "2c", 0.5, 0, 0.5]], "relaxed_in": "r²SCAN", "starting_structure": "a calculated one from the Alexandria database"}, "ground_state": {"method": "r²SCAN", "program": "dft", "energy_above_hull_meV_per_atom": 22, "magnetic_order": "none"}, "notes_on_the_results": {"notes": ["By Löwdin's projections, Ru's d orbitals hold 7.42 electrons, and dxy + dx²−y² − (dxz + dyz)/2 − dz² is +0.09, with z along the axis of Vzz. These counts move charge from anions to cations, so they compare only between sites with like neighbours, and to about 0.03 electron. A positive imbalance makes Vzz more positive, but uneven p orbitals, which aren't counted, often outweigh it."]}, "run_times": {"this_property": ["r²SCAN single point with electric field gradients (5 atoms, 3,528 k-points): 75 s on 16 vCPUs (Intel Xeon).", "r²SCAN single point with electric field gradients (5 atoms, 1,600 k-points): 2.9 min on 4 vCPUs (Intel Xeon).", "r²SCAN single point (5 atoms, 800 k-points): 85 s on 4 vCPUs (Intel Xeon).", "Together these used 37 vCPU-minutes."]}}